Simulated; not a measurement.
{"formula": "ScAuAl2", "space_group": "Cmcm", "property": "optical response and colour of a metal", "method": {"name": "r²SCAN", "program": "dft", "known_error": "In our tests on 21 metals, its reflectance near 633 nm missed the measured one by 4 percentage points in the median, but by 19 to 28 in copper, TiN and AuAl₂, and in an earlier test by 38 in VN."}, "notes": ["The spectrum is that of independent particles, without local fields or spin–orbit coupling. The free electrons' damping isn't calculated, but taken as 0.1 eV. The transitions between bands are smeared by 0.1 eV, and their lifetimes, which would smooth peaks and dips, are left out.", "A reflectance is a flat surface's at normal incidence, and the colour is that of its mirror reflection in daylight. They and ε are means over polarisations. The film is free-standing and has that mean ε, and the sunlight is AM1.5G. The sphere is far smaller than the wavelength, and a value for a range is a mean over photon energy.", "r²SCAN puts the filled d bands of Au too high, so any transitions from them begin too low, in a true metal by some tenths of an eV.", "The lowest plasmon is taken as the first energy at which ε₁ rises through zero with an ε₂ under 2, or under 5 if that zero is sharp. The strongest peak of energy loss can lie far higher. Over 8 eV ε₁ often grazes zero, so the plasmon can be many eV wide, and another zero could have counted. Its energy hasn't been tested against measurement."], "structure": {"cell": {"a": 4.255, "b": 9.955, "c": 6.726}, "sites": [["Sc", "4c", 0, 0.0742, 0.25], ["Au", "4c", 0, 0.7904, 0.25], ["Al", "8f", 0, 0.3709, 0.0502]], "relaxed_in": "r²SCAN", "starting_structure": "a calculated one from the Alexandria database"}, "values": {"unscreened_plasma_energy_of_free_electrons_eV": 3.62, "least_unscreened_plasma_energy_over_polarisations_eV": 3.39, "polarisation_of_plasmon_and_onset": "along b", "lowest_plasmon_eV": 14.43, "interband_onset_eV": null, "reflectance_percent": {"450 nm": 52, "550 nm": 57, "633 nm": 56, "650 nm": 56}, "permittivity_at_633_nm": {"ε1": 3.6, "ε2": 27}, "interband_ε2": {"0.5 eV": 22, "0.75 eV": 21, "1 eV": 27, "1.25 eV": 34, "1.5 eV": 30, "2 eV": 26, "3 eV": 15, "5 eV": 10}, "colour_CIELAB": {"L*": 80, "a*": -2, "b*": 4, "C*": 5}, "sunlight_absorbed_by_an_opaque_piece_percent": 44, "daylight_through_a_10_nm_film_percent": 19, "width_of_hyperbolic_range_eV": 0.0, "absorption_of_a_small_sphere_in_water_um2_per_um3": {"400 to 700 nm": 13, "700 to 1350 nm": 4.0}, "mean_interband_ε2_from_800_to_2500_nm": 27}, "ground_state": {"method": "r²SCAN", "program": "dft", "energy_above_hull_meV_per_atom": 5, "magnetic_order": "none"}, "notes_on_the_results": {"notes": ["The free electrons' plasma energy is 3.62 eV (3.4 along a, 3.9 along b and 3.6 along c). The plasmon is given for light polarised along b, where the crystal conducts best. That polarisation's ε₁ first rises through zero at 0.68 eV, but with an ε₂ of 21 that is too damped to count as a plasmon. The lowest zero that is sharp, or has little loss, is the plasmon at 14.43 eV.", "Up to 8 eV, the mean ε₂ of the transitions between bands has a local peak of 34 at 1.2 eV. For light polarised along b, the ε₂ of the transitions between bands is already over 1 at 0.3 eV, the lowest energy that is looked at, so no onset is given. A clear window, in which it stays under 1 just above the plasmon, is looked for only where the plasmon lies under 5 eV.", "At 633 nm, by axis, ε is 8.8 + 22i along a, −2.0 + 29i along b and 4.0 + 29i along c. Depending on the polarisation, it reflects 51% along a, 60% along b and 58% along c, a contrast of 10 points by the unrounded values.", "The absorption of a small sphere of it in water has no strong, clear peak between 0.5 and 5 eV, but rises to 51 μm² per μm³ by 5 eV. The sphere's plasmon needs ε₁ near −3.5 and a small ε₂.", "From 1.84 eV to 3.93 eV, ε₁ is negative for one polarisation and positive for another, and that is the widest of several such stretches. But to count as hyperbolic it has to be larger in size than ε₂ in both, and no such range is 0.05 eV wide. Within that stretch it comes nearest at 2.88 eV, where ε is 4.4 + 17i along a, −3.5 + 13i along b and −3.5 + 17i along c."]}, "run_times": {"this_property": ["r²SCAN single point with independent-particle optics (8 atoms, 480 k-points, 53 empty bands): 16 min on 4 vCPUs (AMD EPYC)."]}}